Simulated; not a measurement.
{"material": "amorphous Y₄₉Hf₂₈Ta₂₃ oxide", "nominal_atomic_percent": {"Hf": 9.76, "O": 65.16, "Ta": 8.01, "Y": 17.07}, "how_its_cells_were_made": "The learned potential PET-MAD-S 1.6 cooled 6 melts of about 101 atoms (starting temperature 4400 to 4500 K) at 96 to 99 K/ps, with its pressure corrected to DFT's, to 45% of their starting temperature, and then to 300 K in a few ps. VASP, in r²SCAN+rVV10 without spin, then relaxed each glass's atoms and volume at 0 K. Springs kept the hot anions from pairing. So fast a quench leaves more disorder than a real glass has, and the composition may really crystallise or unmix.", "cell": "Number 6 of 6. One cell's values scatter about the glass's.", "atoms_in_the_cell": {"Hf": 10, "O": 64, "Ta": 8, "Y": 16}, "structure": {"method": "A learned potential's quench, last relaxed in r²SCAN+rVV10 by our DFT code.", "cubic_cell_side_angstrom": 10.819, "positions_angstrom": {"Hf": [[2.96, 9.0, 9.68], [7.72, 3.19, 3.37], [0.49, 9.03, 4.5], [2.3, 5.42, 5.27], [9.85, 4.24, 5.72], [0.91, 4.4, 2.29], [0.58, 3.5, 8.34], [3.13, 8.14, 6.47], [9.02, 3.0, 0.5], [6.1, 9.08, 1.28]], "O": [[2.7, 3.9, 8.74], [3.2, 10.62, 8.23], [9.53, 0.22, 8.16], [9.34, 2.54, 4.43], [7.95, 1.75, 1.96], [4.62, 1.47, 6.71], [5.7, 5.67, 6.05], [8.82, 5.07, 4.06], [0.77, 5.31, 9.4], [10.46, 0.08, 2.58], [10.43, 2.97, 1.88], [1.21, 7.36, 5.51], [7.45, 5.5, 9.43], [5.51, 3.26, 1.21], [10.45, 10.74, 5.29], [7.55, 9.94, 2.78], [0.62, 4.15, 4.31], [1.77, 9.13, 2.9], [10.25, 7.67, 9.6], [5.23, 8.58, 3.04], [9.55, 3.45, 9.4], [9.05, 9.06, 0.71], [9.99, 8.01, 3.34], [6.77, 1.74, 4.58], [9.23, 5.31, 7.43], [2.39, 4.42, 0.83], [8.07, 4.42, 1.6], [5.59, 0.9, 9.39], [3.69, 7.13, 4.75], [7.86, 3.66, 6.25], [0.84, 4.82, 6.7], [2.28, 5.66, 3.16], [5.24, 0.37, 1.94], [1.78, 1.54, 5.95], [4.56, 9.67, 5.83], [7.79, 7.41, 4.63], [7.13, 7.58, 7.51], [4.73, 5.91, 2.15], [9.86, 8.39, 6.55], [7.63, 1.87, 7.93], [3.67, 0.66, 3.93], [3.6, 3.97, 4.96], [6.06, 4.22, 3.77], [2.11, 2.5, 2.62], [2.29, 7.23, 10.69], [7.43, 9.77, 8.8], [1.6, 9.94, 10.81], [6.3, 7.69, 10.72], [2.02, 9.79, 5.77], [1.3, 1.72, 8.79], [7.28, 10.11, 5.95], [3.05, 6.23, 7.17], [9.42, 0.95, 10.79], [4.12, 9.22, 0.62], [7.09, 10.75, 0.31], [1.68, 8.55, 8.1], [4.41, 8.3, 8.23], [10.46, 6.0, 1.71], [3.77, 1.55, 0.17], [5.96, 3.92, 8.07], [7.37, 6.98, 2.08], [10.27, 2.63, 6.86], [4.47, 5.56, 10.0], [7.31, 2.46, 10.3]], "Ta": [[8.97, 6.51, 2.86], [8.86, 10.73, 1.65], [8.09, 0.65, 9.34], [7.88, 3.97, 8.23], [5.72, 1.52, 0.45], [2.6, 5.32, 10.07], [3.29, 0.5, 5.72], [8.07, 8.39, 6.16]], "Y": [[5.88, 10.59, 4.07], [0.28, 8.25, 0.64], [3.56, 1.9, 8.84], [5.35, 6.17, 8.05], [3.97, 3.86, 2.72], [5.53, 10.19, 7.77], [0.5, 1.75, 3.98], [0.3, 6.83, 7.77], [3.31, 7.55, 2.47], [6.24, 5.45, 0.62], [8.14, 7.78, 9.57], [8.63, 1.21, 6.07], [5.6, 3.46, 5.89], [5.79, 6.47, 4.11], [0.76, 10.78, 7.59], [2.85, 0.25, 1.66]]}}, "density": {"method": "The volume that VASP's r²SCAN+rVV10 gave after the learned potential's quench.", "known_error": "It was 4% from the measured density (root mean square) in 45 oxide glasses and dense films.", "g_per_cm3": 7.45}, "thermal_conductivity": {"method": "Calculated by the harmonic theory of Allen and Feldman, in r²SCAN+rVV10 without spin, by our plane-wave PAW DFT code. That relaxed the cell's atoms again at its volume, to 0.003 eV/Å, and found its force constants by perturbation theory, at 500 eV and Γ. They were interpolated to 4×4×4 wavevectors, with the long-ranged forces of the Born charges. A mode's diffusivity sums its couplings to the others by the heat flux, and we gave that sum's delta function a Gaussian's standard deviation of 1.1 meV, which is four spacings of the lower half of the modes. The modes have Bose–Einstein statistics, and the structure is frozen at every temperature. Anharmonicity, the long free paths of sound waves, any electrons' heat and a film's interfaces are left out.", "known_error": "It usually reads low, and it failed its check on films. For about 55 bulk oxide glasses at room temperature, it gave a median 0.8 of the measured value, and 0.65 to 1.1 for eight in ten. About a quarter of those were measured as diffusivities, which we multiplied by our own heat capacities. For 19 oxide and nitride films the median was 0.8 too, but that range was 0.5 to 1.6, and it predicted the changes between one laboratory's films no better than assuming none. In–Zn and In–Ga–Zn oxides read 0.45 to 0.75, and no oxide of Hf or Zr could be checked. Other temperatures are nearly unchecked, and the cold values can be much lower still, as Si₃N₄'s was at 100 K.", "at_300_k_w_per_m_k": 0.824, "along_x_y_and_z_at_300_k_w_per_m_k": [0.892, 0.73, 0.849], "by_temperature_w_per_m_k": {"100 K": 0.419, "150 K": 0.574, "200 K": 0.687, "250 K": 0.767, "300 K": 0.824, "400 K": 0.894, "500 K": 0.933, "600 K": 0.957}}, "dielectric_response": {"method": "Perturbation theory in r²SCAN+rVV10 by our DFT code, on a shifted 2×2×2 mesh, with the ions' part from the harmonic modes at Γ. One soft mode can dominate that part in a cell.", "known_error": "These weren't themselves checked against measurements. In 356 oxide cells both constants were a median 2% above those of a method in VASP, whose static constant erred by about 25% against measured oxides. That one was 1.6 to 1.8 times too high for five of nine films with much La or Zr, and only 0.4 to 0.6 of the four highest measured constants, those of Nb₂O₅, SrTa₂O₆, LaLuO₃ and a bismuth borate.", "electronic_dielectric_constant": 4.25, "static_dielectric_constant": 21.7, "mean_born_charges_e": {"Hf": 4.89, "O": -2.42, "Ta": 5.32, "Y": 3.96}}, "run_times": ["r²SCAN+rVV10 relaxation, perturbation theory with a field and Allen–Feldman sums in our DFT code (98 atoms): 626 s on 16 vCPUs (AMD EPYC)."]}